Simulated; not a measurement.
{"formula": "Cu2ZrSe2S", "space_group": "C2/m", "property": "Seebeck coefficient against doping and temperature", "of": {"carriers": "holes"}, "method": {"name": "Boltzmann equation at a constant relaxation time, on HSE06's bands with spin–orbit coupling, as our own script fitted them to its levels and r²SCAN's", "program": "The DFT code and BoltzTraP2 26.3.1", "known_error": "In our tests on 16 doped crystals with gaps under 1 eV in r²SCAN, it missed 66 measured coefficients by 20 μV/K in the median, and nine in ten by under 70."}, "notes": ["BoltzTraP2 interpolated the bands from 277 k-points that symmetry leaves distinct, and misses further points near the edges by about 3 meV.", "Each mass is that of one parabolic band with as many holes and the same conductivity or Seebeck coefficient.", "The values without an axis are for grains of all orientations side by side. In so low a symmetry the axes are the conductivity's principal ones, which are found anew at each doping and temperature.", "While one sign of carrier conducts, the coefficient depends on how the relaxation time changes with energy, and not on its length. The second set of values has scattering in proportion to the density of states, which in doped crystals missed measurements by more, nearly always falling short, and sometimes had the wrong sign.", "Doping only moves the Fermi level in the static crystal's bands, which is crude at 10²¹ per cm³. Phonon drag and polarons are left out, and whether the crystal can be so doped or so heated isn't calculated.", "The remaining notes are on the crystal's structure and ground state.", "r²SCAN puts Cu's and Ag's filled d levels too high, so such a compound's gap is typically 0.6 to 1.1 eV too narrow, and can close."], "caution": "Some of these results are doubtful; see the notes after them.", "values": {"net_doping_per_cm3": [1e+18, 1e+19, 1e+20, 1e+21], "seebeck_coefficient_microvolt_per_K": {"300 K": [451, 261, 117, 53], "600 K": [582, 386, 210, 94], "900 K": [650, 466, 278, 129]}, "seebeck_coefficient_with_scattering_by_density_of_states_microvolt_per_K": {"300 K": [373, 185, 45, -5], "600 K": [481, 286, 111, 16], "900 K": [543, 357, 170, 43]}, "seebeck_coefficient_by_axis_microvolt_per_K": {"best conducting": {"300 K": [449, 258, 108, 54], "600 K": [573, 377, 201, 95], "900 K": [643, 461, 274, 132]}, "second": {"300 K": [466, 278, 144, 52], "600 K": [609, 414, 232, 91], "900 K": [669, 482, 290, 123]}, "third": {"300 K": [444, 255, 119, 48], "600 K": [583, 388, 214, 90], "900 K": [652, 469, 281, 128]}}, "conductivity_over_relaxation_time_1e18_per_ohm_m_s": {"300 K": [0.049, 0.48, 4.1, 26], "600 K": [0.039, 0.39, 3.5, 25], "900 K": [0.032, 0.31, 3.0, 23]}, "conductivity_over_relaxation_time_by_axis_1e18_per_ohm_m_s": {"best conducting": {"300 K": [0.1, 1.0, 8.5, 48], "600 K": [0.079, 0.78, 7.0, 46], "900 K": [0.062, 0.61, 5.7, 43]}, "second": {"300 K": [0.024, 0.24, 2.4, 21], "600 K": [0.023, 0.23, 2.3, 19], "900 K": [0.021, 0.21, 2.0, 17]}, "third": {"300 K": [0.019, 0.18, 1.5, 10], "600 K": [0.015, 0.15, 1.3, 9.6], "900 K": [0.012, 0.12, 1.1, 8.9]}}, "undoped_seebeck_coefficient_microvolt_per_K": {"600 K": 83, "900 K": 20}, "undoped_seebeck_coefficient_with_scattering_by_density_of_states_microvolt_per_K": {"600 K": 252, "900 K": 38}, "undoped_seebeck_coefficient_by_axis_microvolt_per_K": {"best conducting": {"600 K": 76, "900 K": -25}, "second": {"600 K": -33, "900 K": 38}, "third": {"600 K": 316, "900 K": 253}}, "undoped_conductivity_over_relaxation_time_1e18_per_ohm_m_s": {"600 K": 6.9e-05, "900 K": 0.0055}, "undoped_conductivity_over_relaxation_time_by_axis_1e18_per_ohm_m_s": {"best conducting": {"600 K": 0.00014, "900 K": 0.011}, "second": {"600 K": 4.2e-05, "900 K": 0.0034}, "third": {"600 K": 2.5e-05, "900 K": 0.0019}}, "undoped_carriers_of_each_sign_per_cm3": {"600 K": 960000000000000.0, "900 K": 8.8e+16}, "fermi_level_below_the_valence_band_top_eV": {"300 K": [-0.07, 0.0, 0.09, 0.28], "600 K": [-0.21, -0.09, 0.05, 0.25], "900 K": [-0.38, -0.2, -0.02, 0.23]}, "conductivity_mass_in_electron_masses": {"300 K": [0.57, 0.59, 0.68, 1.1], "600 K": [0.72, 0.73, 0.8, 1.1], "900 K": [0.9, 0.9, 0.95, 1.2]}, "seebeck_mass_in_electron_masses": {"300 K": [0.72, 0.74, 0.94, 1.8], "600 K": [0.99, 1.0, 1.1, 1.7], "900 K": [1.2, 1.3, 1.3, 1.7]}, "highest_power_factor_over_relaxation_time_1e10_W_per_m_K2_s": {"300 K": 7.4, "600 K": 22, "900 K": 38}, "doping_at_that_power_factor_per_cm3": {"300 K": 1e+21, "600 K": 9e+20, "900 K": 9e+20}, "seebeck_coefficient_at_that_power_factor_microvolt_per_K": {"300 K": 53, "600 K": 99, "900 K": 134}, "with_a_coefficient_of_at_least_100_microvolt_per_K": {"highest_power_factor_over_relaxation_time_1e10_W_per_m_K2_s": {"300 K": 5.9, "600 K": 22}, "doping_at_that_power_factor_per_cm3": {"300 K": 1e+20, "600 K": 8e+20}, "seebeck_coefficient_at_that_power_factor_microvolt_per_K": {"300 K": 101, "600 K": 101}}, "gap_of_these_bands_eV": 1.15}, "structure": {"cell": {"a": 18.924, "b": 3.849, "c": 6.81, "beta": 96.5}, "sites": [["Cu", "4i", 0.0419, 0, 0.1677], ["Cu", "4i", 0.2906, 0, 0.5628], ["Zr", "4i", 0.3558, 0, 0.9564], ["Se", "4i", 0.2459, 0, 0.2183], ["Se", "4i", 0.4182, 0, 0.6383], ["S", "4i", 0.083, 0, 0.8566]], "relaxed_in": "r²SCAN", "starting_structure": "a calculated one from the Open Quantum Materials Database"}, "ground_state": {"method": "r²SCAN", "program": "dft", "energy_above_hull_meV_per_atom": 0, "magnetic_order": "none"}, "notes_on_the_results": {"notes": ["The bands are r²SCAN's, corrected by a fit to HSE06's own levels at 51 k-points. Near the edges the fit misses a point that is left out of it by about 12 meV, on average.", "The bands have a gap of 1.15 eV, against a gap of 0.62 eV in r²SCAN with spin–orbit coupling.", "Within 0.3 eV of their top, the valence bands have maxima at Γ (one valley) and at a point near k = (0.01, 0.05, 0) (2 valleys, 0.24 eV lower). Here k is in the reciprocal axes of the conventional cell. Near the valence band's top the fit misses one of HSE06's own levels by 55 meV, so a valley there may be only the fit's, and the holes' masses and coefficients may be well off. Valleys with a barrier of under 15 meV between them count as one.", "The undoped crystal's own electrons and holes change the coefficient by 10 μV/K or more up to 10¹⁸ per cm³ at 900 K, and the second set's often at heavier doping and lower temperature too. Those values hang on the gap, and on giving electrons and holes the same relaxation time.", "The undoped values hang on the gap, and the coefficient above all on the assumption that electrons and holes have the same relaxation time. At 600 and 900 K they hold only for a perfect crystal, since a real one's defects can outnumber so few carriers. At 600 K the coefficient can be tens of μV/K off, since the sums count no state over 18 kT from the Fermi level. At 300 K the gap is too wide for the sums to give them.", "The highest power factor is sought among the dopings of 10¹⁷ to 10²¹ per cm³ that give the coefficient the carriers' own sign, and leave the Fermi level within 0.5 eV of the gap. At 300 K it is still rising at one of those limits. At 300 and 600 K its coefficient is under 100 μV/K in size, so the carriers' own conduction of heat would leave a poor thermoelectric."]}, "run_times": {"this_property": ["r²SCAN+SOC single point with band energies, 7 runs (12 atoms, 100 k-points): from 12 s (bands at 9 k-points) to 43 s (bands at 79 k-points) on 16 vCPUs, summing to 3.3 min.", "Gaussian-process model of a hybrid's correction to the bands, 4 runs: 2 s each on 4 vCPUs (Intel Xeon), summing to 8 s.", "HSE06+SOC single point with band energies, 6 runs (12 atoms, 25 k-points, light settings): from 58 s to 2.0 min (both of those: bands at 6 k-points) on 32 vCPUs, summing to 7.4 min.", "BoltzTraP2, band interpolation and Boltzmann transport (12 atoms, 10 bands, 277 irreducible k-points): 4 s on 4 vCPUs (Intel Xeon).", "BoltzTraP2, band interpolation and search for valleys (12 atoms, 10 bands, 277 irreducible k-points): 3 s on 4 vCPUs (Intel Xeon).", "Together these used 4.9 vCPU-hours."]}}